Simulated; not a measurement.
{"formula": "TlScS2", "space_group": "P6_3/mmc", "property": "spin–orbit splittings at the band edges", "method": {"name": "r²SCAN with spin–orbit coupling", "program": "dft", "known_error": "In our tests on 11 semiconductors with no atom heavier than tellurium, r²SCAN's split-off energies were typically 5% under the measured ones (in Carrier and Wei, arXiv:cond-mat/0403409), while its gaps are usually too narrow, and its spin splittings have had only one test against measurement (Sakano et al., arXiv:1205.3005)."}, "notes": ["The bands, and so the gap, were made self-consistent with spin–orbit coupling, with no atom moved.", "The crystal has an inversion, which with time reversal keeps every level twofold, so no band's spins are split.", "The remaining notes are on the crystal's structure and ground state.", "With spin–orbit coupling a gap in r²SCAN is usually too narrow, so it needn't be nearer the real one than the gap without."], "caution": "The crystal's structure or ground state is in some doubt; see the notes after the results.", "values": {"r²SCAN_gap_without_the_coupling_eV": 1.2, "r²SCAN_gap_with_the_coupling_eV": 0.98, "valence_top_at": "Γ", "conduction_bottom_at": "K", "valence_spin_splitting_meV": 0, "valence_spin_splitting_coefficient_α_eV_Å": 0, "conduction_spin_splitting_meV": 0, "conduction_spin_splitting_coefficient_α_eV_Å": 0}, "measured": ["Measured: band gap 1.51 eV (optical)."], "structure": {"cell": {"a": 3.785, "c": 14.961}, "sites": [["Tl", "2c", "1/3", "2/3", 0.25], ["Sc", "2a", 0, 0, 0], ["S", "4f", "1/3", "2/3", 0.5945]], "relaxed_in": "r²SCAN", "starting_structure": "a calculated one from the Materials Project"}, "ground_state": {"method": "r²SCAN", "program": "dft", "energy_above_hull_meV_per_atom": 0, "magnetic_order": "none"}, "notes_on_the_results": {"notes": ["Without the coupling, neither edge is a threefold level that lies clear of the other bands, so no split-off energy is given.", "The remaining notes are on the crystal's structure and ground state.", "Without spin–orbit coupling, a narrow gap in r²SCAN of a compound of Sb, Te, Hg or Tl can be too wide as well as too narrow."]}, "run_times": {"this_property": ["r²SCAN+SOC single point with band energies (8 atoms, 72 k-points, with a search for the band edges over many further k-points): 7 s on 16 vCPUs (AMD EPYC)."]}}